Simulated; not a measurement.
{"step": "Ir(acac)(CO)2* → Ir(CH3C(O)CC(CH3)O)(CO)2* + H*", "covered_by": "O*, 8 in the cell, or 5.0 a nm²", "abbreviations": {"acac": "acetylacetonate, C5H7O2"}, "face": "Ir(111)", "about": "Part of a network of reactions for the thermal atomic layer deposition of Ir on itself. The slab was cut from the crystal at rev-vdW-DF2's lattice (a = 3.859 Å), and is 11.1 Å thick, with its lowest 67% of atoms held. In rev-vdW-DF2's tests of this slab with Cl, CO and an adatom, a finer k-mesh than the energies' moved an energy of adsorption by up to 0.02 eV (1.0%), a wider cell (where the site was the same) by 0.05 eV (2.3%), and more held layers by 0.06 eV (2.9%), where the percentages are of those energies' mean size.", "method": "Plane-wave PAW DFT in our DFT code. rev-vdW-DF2 made the structures and vibrations, from starts that learned potentials proposed, and r²SCAN+rVV10, optB88-vdW and RPBE are single points on those structures. optB88-vdW is close kin to rev-vdW-DF2, so their agreement shows little. RPBE has no dispersion, so it binds large fragments too weakly, to the slab and to each other. A star marks what is adsorbed. Energies are electronic, with no zero-point energy unless they say so. PET-MAD ran with D3 dispersion. The slab is Ir150, with its lowest 100 atoms held, in a cell of 1.61 nm² by 30 Å, with a dipole correction. Its k-mesh is 2×2 shifted for structures and 3×3 shifted for energies, which are extrapolated from a Gaussian smearing of 0.2 eV. Each energy had a search for lower electronic states. rev-vdW-DF2's also tested for a magnet, and the other methods have spin only where it found one. In a bond or a structure the slab's atoms are marked (s) and the layer's (l), and z is from the slab's highest atom under the layer alone. Atoms count as bonded within 1.22 times the sum of their covalent radii plus 0.1 Å, and hollows of different stacking aren't told apart. Wavenumbers are with the slab held still, so by the reduced mass the stretch of a bond to one of its atoms is too low, by up to about half where that atom is much the lighter. The layer is held still too, so the stretch of a heavy atom's bond to one of its light atoms can be several times too low. The layer's copies are spectators, and whatever the equation names is added to them. Every structure has that same count, which stay whole on the slab but are arranged anew, and its energy is taken against the layer alone, as its own search arranged it, which needn't be the lowest way. What is added can squeeze the spectators into the rest of a small cell, which can cost more than on a wide face at this coverage. Only a metal atom that is added, bare or in a complex, may bond to spectators, and not if one of its ligands is their like. Any other bond to one counts as another species, and so as another step. Whether such a layer would form, or last at a process's temperature, isn't tested here. Each reactant and product is at its lowest found, in a cell of its own with the whole layer. But Ir(acac)(CO)2* was sought by landing the free molecule, so a lower form may lie behind a barrier. A path may pass through such a form, and the values still count from the given one.", "the_layer_alone_in_rev-vdW-DF2": {"copies_by_their_bonds": {"O to 3 Ir": 8}}, "search": "The learned potential PET-MAD began 18 scans and 40 guesses with the bonds half made, tried tops in 64 further arrangements of the spectators, and refined the lowest. DFT tried 3 of its lowest paths, and a lower one may exist. Moves between sites, of the spectators too, are taken to be faster than the step.", "known_errors": ["Against 15 barriers of small molecules on Ru, Rh, Ir and NiAl, derived from measurements (three are those of functionals that match molecular beams, one of them RPBE), the mean absolute error was 0.41 eV (46% of the mean size) in rev-vdW-DF2, 0.50 (55%) in r²SCAN+rVV10, 0.35 (39%) in optB88-vdW and 0.16 (18%) in RPBE. On average rev-vdW-DF2 put the 7 from the gas 0.56 eV (77%) too low, the 5 splittings on the surface 0.29 eV (31%) too low and the 3 recombinations 0.28 eV (22%) too high. In rev-vdW-DF2, 29 differences between them of over 0.2 eV (0.87 on average) were 58% off, and 86% had the right sign. So rev-vdW-DF2 missed our pass mark (0.2 eV and 25%, with differences under 50% off and 85% right in sign). RPBE met it. Trends between faces are barely tested. No measured case had a halogen, a precursor or a large ligand, or was on Mo or a silicide.", "In all 26 whole reactions that were checked against tabulated enthalpies (of metal halides, carbonyls and RuO₄), all four methods put the way from the gaseous precursor to the film too far uphill, by a mean 1.6 to 1.9 eV a molecule (47% to 57% of the mean size). Their spread doesn't show this error, and how it's shared among the steps is unknown.", "That check is of clean faces. Among spectators only two values were checked, water's binding among O on Ru and CO's barrier to burning among O on Rh (with 0.44 of a layer, against the measured 0.5), and the mean absolute error was 0.18 eV (20% of the mean size) in rev-vdW-DF2, 0.33 (37%) in r²SCAN+rVV10, 0.18 (21%) in optB88-vdW and 0.27 (30%) in RPBE. These are too few for a pass.", "A lower arrangement may exist. A fragment that is no step's reactant has seldom had such a start.", "Of 161 random states and tops on covered faces, a search twice as long from another seed found one lower by over 0.1 eV for 29 (18%), by 1.12 eV at most, and only a higher one for 25. It found one for 1 of the 2 that had none.", "In 14 random cases with no spin in the narrower cells, VASP's r²SCAN+rVV10 gave the saddles' heights over their two ends within 0.008 eV of this program's on average (1.0% of their mean size), and 0.04 eV at worst."], "outcome": "The top is a saddle that was converged on DFT's forces, with a negative curvature along its mode. DFT relaxations from its two sides gave the structures before and after it. Those could stop at 0.05 eV/Å, so either may be a shelf and no true minimum.", "top_above_the_reactants_eV": {"covered": {"rev-vdW-DF2": 1.32, "r²SCAN+rVV10": 1.27, "optB88-vdW": 1.53, "RPBE": 1.89, "range": "0.62 eV, 41% of their mean size (0.26 eV without RPBE)"}, "clean": {"rev-vdW-DF2": 1.02, "r²SCAN+rVV10": 0.99, "optB88-vdW": 1.22, "RPBE": 1.53}}, "top_above_the_free_molecule_eV": {"covered": {"rev-vdW-DF2": -1.18, "r²SCAN+rVV10": -1.84, "optB88-vdW": -1.0, "RPBE": 1.58, "range": "3.42 eV, 244% of their mean size (0.84 eV without RPBE)", "signs": "differ, but only by RPBE's"}, "clean": {"rev-vdW-DF2": -1.97, "r²SCAN+rVV10": -2.58, "optB88-vdW": -1.78, "RPBE": 0.57}}, "top_above_the_products_eV": {"covered": {"rev-vdW-DF2": 1.46, "r²SCAN+rVV10": 1.54, "optB88-vdW": 1.55, "RPBE": 1.74, "range": "0.28 eV, 18% of their mean size (0.09 eV without RPBE)"}, "clean": {"rev-vdW-DF2": 1.24, "r²SCAN+rVV10": 1.31, "optB88-vdW": 1.25, "RPBE": 1.23}}, "reaction_energy_eV": {"covered": {"rev-vdW-DF2": -0.14, "r²SCAN+rVV10": -0.27, "optB88-vdW": -0.02, "RPBE": 0.15, "range": "0.42 eV, 290% of their mean size (0.25 eV without RPBE)", "signs": "differ, but only by RPBE's"}, "clean": {"rev-vdW-DF2": -0.22, "r²SCAN+rVV10": -0.32, "optB88-vdW": -0.03, "RPBE": 0.31}}, "rise_of_the_top_from_the_clean_face_eV": {"rev-vdW-DF2": 0.79, "r²SCAN+rVV10": 0.74, "optB88-vdW": 0.78, "RPBE": 1.01, "range": "0.27 eV, 33% of their mean size (0.05 eV without RPBE)", "signs": "agree"}, "entrance": "PET-MAD pressed the molecule through the layer onto the slab and lifted it off in several ways, and DFT relaxed only the highest point of the lowest one or two, with the height of its centre held and springs that keep its bonds from stretching far, which can raise it. A point whose layer then moved by over 0.8 Å is passed over, so the easiest way in may be lower. It lay 3.3 Å from the slab, and at -0.77 eV against the free molecule in rev-vdW-DF2. So no clear barrier over the gas was seen, but the potential may hide one further in.", "rates": {"about": "By transition-state theory, at kT/h over the highest in free energy of the top and the two sides, with no tunnelling, diffusion or count of equivalent paths. Where two fragments meet, a constant is per site, and is to be multiplied by both coverages. The adsorbate's atoms vibrate harmonically on a rigid slab, with imaginary modes and those under 50 cm⁻¹ raised to that, which understates the entropy of what is loosely bound. They leave out the layer's own vibrations and the entropy of its arrangements.", "°C": [200, 300, 400], "forward": {"rev-vdW-DF2_zero_point_change_to_the_top_eV": -0.2, "rev-vdW-DF2_prefactor_over_the_top_at_300_°C_per_s": "9.8e+11", "log10_rate_constant_per_s": {"rev-vdW-DF2": [0.0, 2.2, 3.7], "r²SCAN+rVV10": [0.5, 2.5, 4.0], "optB88-vdW": [-2.3, 0.3, 2.1], "RPBE": [-6.1, -2.9, -0.6], "range": [6.6, 5.4, 4.6], "range_without_RPBE": [2.8, 2.2, 1.9]}}, "backward": {"rev-vdW-DF2_zero_point_change_to_the_top_eV": -0.08, "rev-vdW-DF2_prefactor_over_the_top_at_300_°C_per_s": "1.8e+12", "log10_rate_constant_per_s": {"rev-vdW-DF2": [-2.4, 0.1, 2.0], "r²SCAN+rVV10": [-3.3, -0.6, 1.4], "optB88-vdW": [-3.4, -0.6, 1.3], "RPBE": [-5.4, -2.3, -0.1], "range": [3.0, 2.4, 2.1], "range_without_RPBE": [1.0, 0.7, 0.7]}}, "from_the_gas": {"about": "Of an ideal gas that is trapped at every collision, and then either leaves or takes this step, on 15 sites a nm². It assumes a free way to where the path begins, which may be a ready hole in the layer, so the real chance may be orders of magnitude lower.", "collisions_per_site_and_s_at_10_Pa": [4300.0, 3900.0, 3600.0], "log10_chance_per_collision_if_the_way_in_is_free": {"rev-vdW-DF2": [0.0, 0.0, 0.0], "r²SCAN+rVV10": [0.0, 0.0, 0.0], "optB88-vdW": [0.0, 0.0, 0.0], "RPBE": [-22.0, -19.3, -17.3], "range": [22.0, 19.3, 17.3], "range_without_RPBE": [0.0, 0.0, 0.0]}}}, "in_rev-vdW-DF2": {"apart": {"Ir(acac)(CO)2*": "Ir to 3 Ir; C to 1 Ir (×2)", "Ir(CH3C(O)CC(CH3)O)(CO)2*": "Ir to 3 Ir; O to 1 Ir (×2); C to 1 Ir", "H*": "H to 1 Ir"}, "along_the_path": {"before": {"eV_against_the_top_on_the_structures_mesh": -0.2, "parting_C8–H9_Å": 1.14, "bonded": "Ir to 3 Ir; C to 1 Ir (×3)"}, "top": {"eV_against_the_top_on_the_structures_mesh": 0.0, "parting_C8–H9_Å": 1.5, "bonded": "Ir to 3 Ir; C to 1 Ir (×2); C to 2 Ir; H to 1 Ir"}, "after": {"eV_against_the_top_on_the_structures_mesh": -0.34, "parting_C8–H9_Å": 2.31, "bonded": "Ir to 3 Ir; C to 1 Ir (×2); C to 2 Ir; H to 1 Ir"}}, "at_the_top": {"bonds_to_the_slab_Å": {"Ir1–Ir(s)": [2.58, 2.7, 2.71], "C6–Ir(s)": [2.23], "C8–Ir(s)": [2.15, 2.17], "H9–Ir(s)": [1.66], "C16–Ir(s)": [2.02]}, "own_bonds_Å": {"C2–C6": 1.52, "Ir1–O7": 2.04, "C6–O7": 1.34, "C6–C8": 1.54, "C8–C10": 1.51, "C10–C11": 1.49, "Ir1–O15": 2.32, "C10–O15": 1.25, "Ir1–C16": 2.04, "C16–O17": 1.18, "Ir1–C18": 1.87, "C18–O19": 1.15}, "bader_charge_e": -0.05, "bader_charges_e": {"Ir1": 0.76, "C2": 0.02, "C6": 0.55, "O7": -0.98, "C8": -0.22, "C10": 0.88, "C11": 0.0, "O15": -1.04, "C16": 0.83, "O17": -1.06, "C18": 1.0, "O19": -1.08}, "work_function_eV": {"the_layer_alone": 6.11, "with_it": 5.56}, "wavenumbers_cm-1": "714i 51 61 69 79 84 100 119 133 143 152 185 210 218 238 246 262 275 340 382 420 438 450 467 470 495 524 531 577 611 638 661 803 857 933 955 983 1000 1108 1162 1185 1330 1338 1387 1395 1405 1418 1535 1820 1977 2022 2897 2931 2957 3001 3028 3065", "to_the_nearest_spectators_Å": ["H13–O(l) 2.55", "H3–O(l) 3.00", "H9–O(l) 3.12"], "structure_Å": "Ir1 0.00 0.00 2.09; C2 -3.94 -1.26 2.86; H3 -3.87 -2.35 2.94; H4 -3.91 -0.83 3.88; H5 -4.91 -1.00 2.40; C6 -2.75 -0.73 2.07; O7 -1.60 -1.14 2.62; C8 -2.76 0.76 1.68; H9 -4.22 1.08 1.64; C10 -2.38 1.65 2.83; C11 -3.36 2.57 3.47; H12 -4.12 1.97 3.99; H13 -3.89 3.17 2.71; H14 -2.86 3.23 4.18; O15 -1.25 1.50 3.35; C16 1.41 1.48 2.03; O17 1.91 2.20 2.81; C18 1.11 -1.03 3.19; O19 1.83 -1.70 3.79; Ir(s) -1.40 1.08 0.03; Ir(s) 0.04 -1.30 -0.15; Ir(s) 1.39 1.09 0.04; Ir(s) -2.75 -1.31 -0.08; Ir(s) -4.08 1.09 -0.01; O(l) -2.82 4.97 1.26; O(l) -2.73 -4.52 1.21; O(l) -6.84 2.72 1.23"}}, "notes": ["Some of the clean face's values are from a cell of another width."], "run_times": ["a search for a fragment's layers with the learned potential PET-MAD (179 atoms): 2,130 s on 16 vCPUs (AMD EPYC).", "anneals by molecular dynamics, and relaxations with a learned potential, and not DFT (158 atoms): 141 s on one shared H100.", "relaxations with a learned potential, and not DFT (158 atoms): 1 s on one shared H100.", "rev-vdW-DF2 relaxation of a slab in our DFT code, 4 runs (158 atoms): 162 to 243 s each on 16 vCPUs (AMD EPYC).", "a run of our DFT code that needed more memory, 3 runs (158 to 177 atoms): 214 to 423 s each on 16 vCPUs (AMD EPYC).", "rev-vdW-DF2 single point on a slab in our DFT code, with a search for lower electronic states, 3 runs (158 to 177 atoms): 683 to 1,418 s each on 32 vCPUs (AMD EPYC, Intel Xeon).", "a search for a fragment's poses with the learned potential PET-MAD (169 atoms): 3,458 s on 16 vCPUs (AMD EPYC).", "a search for a step's saddles with the learned potential PET-MAD, 2 runs (169 to 177 atoms): 1,026 to 1,166 s each on 16 vCPUs (AMD EPYC).", "a search for a fragment's poses among spectators with the learned potential PET-MAD (177 atoms): 1,438 s on 16 vCPUs (AMD EPYC).", "rev-vdW-DF2 search for a saddle and its ends in our DFT code, with the learned potential PET-MAD choosing the steps (177 atoms): 5,200 s on 16 vCPUs (Intel Xeon).", "r²SCAN+rVV10 single point on a slab in our DFT code, with a search for lower electronic states, 2 runs (158 to 177 atoms): 910 to 1,775 s each on 16 vCPUs (AMD EPYC, Intel Xeon).", "optB88-vdW single point on a slab in our DFT code, with a search for lower electronic states, 2 runs (158 to 177 atoms): 325 to 966 s each on 16 vCPUs (AMD EPYC, Intel Xeon).", "RPBE single point on a slab in our DFT code, with a search for lower electronic states, 2 runs (158 to 177 atoms): 228 to 229 s each on 16 vCPUs (AMD EPYC).", "rev-vdW-DF2 single point on a slab in our DFT code, with a search for lower electronic states (158 atoms): 134 s on 16 vCPUs (AMD EPYC).", "rev-vdW-DF2 force constants of an adsorbate by finite differences in our DFT code, 4 runs (177 atoms): 1,755 to 3,448 s each on 16 vCPUs (AMD EPYC, Intel Xeon)."]}